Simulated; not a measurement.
{"formula": "ZrO2", "space_group": "P2_1/c", "property": "point defect", "of": {"defect": "B on O's site", "site": ["O", "4e", 0.4313, 0.1674, 0.6551]}, "method": {"name": "DD-RSH-CAM supercell at one k-point, with the atoms relaxed from where r²SCAN left them after a search in PBEsol, and corrected for its size, with r²SCAN's changes of energy in a larger supercell of 144 atoms", "program": "VASP 6.6.1, with our DFT code for the band gap and the permittivities, and pydefect 0.10.1 for the correction", "known_error": "This sort of defect wasn't checked systematically, but donors' levels deeper than 0.1 eV were 0.4 eV from measured ones on average, and anion vacancies' 0.2 eV; those tests had no larger supercell and no relaxation in the hybrid. This method failed a later check on impurities of many sorts, though it would have passed without the cases in Ge. It missed 6 of 24 measured levels, and we allowed at most a fifth. With each missed one put at a band edge, it was off by 19% of the gap on average, and a guess of mid-gap by 28%. That leaves out 82 more, which it hadn't settled or hadn't been run for. Of the 17 in hosts other than Ge it missed 3, and was off by 14%, against that guess's 25%."}, "notes": ["The remaining notes are on the crystal's structure and ground state.", "The gap in r²SCAN is typically 20 to 30% too narrow, by our tests."], "caution": "Some of these results are doubtful; see the notes after them.", "values": {"host_band_gap_eV": 6.27, "stable_charges": [3, 1, -1, -3], "further_charges_may_be_stable": true, "transition_levels": [{"charges": "+3/+1", "above_valence_band_eV": 4.34, "below_conduction_band_eV": 1.93}, {"charges": "+1/-1", "above_valence_band_eV": 5.2, "below_conduction_band_eV": 1.07}, {"charges": "-1/-3", "above_valence_band_eV": 5.39, "below_conduction_band_eV": 0.89}]}, "structure": {"cell": {"a": 5.154, "b": 5.225, "c": 5.332, "beta": 99.41}, "sites": [["Zr", "4e", 0.2239, 0.0422, 0.2903], ["O", "4e", 0.0503, 0.7427, 0.5222], ["O", "4e", 0.4313, 0.1674, 0.6551]], "relaxed_in": "r²SCAN", "starting_structure": "a measured one from the Crystallography Open Database"}, "ground_state": {"method": "r²SCAN", "program": "our DFT code", "energy_above_hull_meV_per_atom": 0, "magnetic_order": "none"}, "notes_on_the_results": {"notes": ["Charges from +3 to −3 were calculated, in a supercell of 72 atoms whose images lie 9.6 Å apart. There, at one mean-value k-point, away from Γ, VASP relaxed 106 defect structures with PBEsol, and then, with r²SCAN, the best at each charge that the defect held. A relaxation stops, often at its first step in the second functional, once it is predicted to gain under 4 meV more in the first or 8 meV in the second, and that gain is counted. One that runs out of steps may have up to 50 meV left. The size correction (after Kumagai and Oba) uses a static permittivity of 17 to 23 by axis. Each of two sites of O had its own search through the charges. The numbers here are for the site O2, on which the defect costs least in r²SCAN, to within 0.05 eV, at a charge of 0.", "VASP then relaxed the perfect cell and seven of the defect's structures in DD-RSH-CAM, on the same lattice. The perfect cell's atoms moved by up to 0.05 Å, which gained 0.12 eV, and the defect's structures were given the same moves beforehand. The valence-band top is the perfect cell's highest level, moved by r²SCAN's step from its k-point to the true top. The gap of 6.27 eV is DD-RSH-CAM's by our DFT code on r²SCAN's structure, plus the 0.11 eV by which relaxing widened it at the cell's k-point. DD-RSH-CAM's share of exact exchange falls from 100% at short range to 21% at long range, which is the inverse of the crystal's electronic permittivity, and is half way between at 0.3 Å. Where a band edge is made of d levels whose shell isn't full, DD-RSH-CAM's gap can be far too wide: by 1 to 3 eV in the monoxides from MnO to NiO (Liu et al., 2020, J. Phys.: Condens. Matter 32, 015502). In our tests it is 0.7 eV too wide in TiO₂, whose shell is empty, and in LiCoO₂, whose cobalt has no moment, it is 6.5 eV where HSE06 gives 4.2.", "With r²SCAN, VASP also relaxed the states that are stable or nearly so in a larger supercell, of 144 atoms whose images lie 12.5 Å apart, and corrected them likewise. That changed their energies by +0.04 eV at +3, +0.02 eV at +2, −0.03 eV at +1, +0.01 eV at 0, +0.03 eV at −1, +0.05 eV at −2 and +0.10 eV at −3. DD-RSH-CAM wasn't run in that cell, and its energies at those charges are given the same changes.", "As the Fermi level rises through the gap, the defect's charge goes from +3 to +1, then −1, then −3. (+3/+1) lies 4.34 eV above the valence-band top and 1.93 eV below the conduction-band bottom. It takes more than one electron at once, but there the charge +2 lies 0.09 eV higher, so near that a negative U isn't shown. (+1/−1) lies 5.20 eV above the valence-band top and 1.07 eV below the conduction-band bottom. It takes more than one electron at once, but there the charge 0 lies 0.09 eV higher, so near that a negative U isn't shown. (−1/−3) lies 5.39 eV above the valence-band top and 0.89 eV below the conduction-band bottom. It takes more than one electron at once (negative U), and there the charge −2 lies 0.21 eV higher.", "Counting from the valence-band top, the study from r²SCAN's energies, in HSE06's gap of 5.2 eV, has (+3/+1) at 3.60 eV; (+1/0) at 4.31 eV; (0/−1) at 4.34 eV; (−1/−3) at 4.57 eV. That puts (+3/+1) 1.61 eV, (+1/0) 0.90 eV, (0/−1) 0.86 eV and (−1/−3) 0.64 eV below HSE06's conduction-band bottom.", "At a charge of −3, it has 3 Zr at 2.17 to 2.36 Å, where O had 3 Zr at 2.05 to 2.14 Å, and lies 1.0 Å off the site. At a charge of −1, it has 1 O at 1.51 Å and 1 Zr at 2.22 Å, where O had 3 Zr at 2.05 to 2.14 Å (of which 2 Zr are now 2.31 to 2.67 Å away), and lies 1.2 Å off the site. At a charge of +1, it has 2 O at 1.50 to 1.54 Å, where O had 3 Zr at 2.05 to 2.14 Å (of which 3 Zr are now 2.55 to 2.58 Å away), and lies 1.4 Å off the site. At a charge of +3, it has 3 O at 1.47 to 1.54 Å, where O had 3 Zr at 2.05 to 2.14 Å (of which 3 Zr are now 2.50 to 2.72 Å away), and lies 1.4 Å off the site, and 2 O atoms have moved 0.8 to 0.9 Å towards the defect's site.", "The defect's own relaxation in DD-RSH-CAM gained 0.11 eV at +3, 0.05 eV at +2, 0.06 eV at +1, 0.04 eV at 0, 0.06 eV at −1, 0.03 eV at −2 and 0.05 eV at −3.", "The following capture's numbers are only for information, and aren't settled, since one of its two states isn't counted as stable. At a charge of +1 the defect can capture a hole from the valence-band top, which frees 4.25 eV. The atoms then move, by 1.9 amu^½ Å in mass-weighted distance, and give 1.02 eV to phonons, so the emission peaks at 3.23 eV. Of that relaxation, 0.37 eV is the correction for the cell's size, mostly for the ions' polarisation beyond it. The motion and its forces are only those within the cell. By the forces that set off that motion, the phonons' mean energy is 77 meV, and so the Huang–Rhys factor is 13. That makes the band 0.66 eV wide at half its height in the cold, and 0.69 eV at 300 K. The two states' parabolas cross 2.6 eV up, which is the classical barrier to capture without light. Any error in DD-RSH-CAM's gap passes into these energies. This capture is at the level (+2/+1), 4.25 eV above the valence-band top and 2.02 eV below the conduction-band bottom. That isn't among the levels above, since the state at a charge of +2 misses being stable by 0.09 eV where it comes nearest. In that state, with one unpaired electron and 33% of the atoms' spin on one B, it has 2 O at 1.44 to 1.49 Å, where O had 3 Zr at 2.05 to 2.14 Å (of which 3 Zr are now 2.50 to 2.82 Å away), and lies 1.5 Å off the site.", "The levels on the other site are only for information, and are from r²SCAN's energies in the first supercell, counted from HSE06's valence-band top. On O1 it costs 0.34 eV more in mid-gap, and has (+3/+1) at 3.73 eV; (+1/−3) at 4.17 eV.", "No charge more positive than +3 was calculated, though it may reach one, so a level may be missing. Only the nearest neighbours are listed, so longer bonds may be left out. An element's sites are numbered in the order in which the structure lists them.", "The functionals r²SCAN, HSE06 and DD-RSH-CAM agree that this defect can turn positive (a donor level) or negative (an acceptor level), but not on its charges: in r²SCAN it is stable at a charge of +3, +1, 0, −1 and −3; in HSE06 and DD-RSH-CAM at +3, +1, −1 and −3. A level counts here however deep it is, and needn't dope the crystal. Further charges may be stable in each. Of the levels that can be compared, (−1/−3) differs most: r²SCAN, HSE06 and DD-RSH-CAM put it 88%, 90% and 86% of the way up their gaps, and differ by 4% of the gap. These results aren't independent: each hybrid starts from r²SCAN's structures and spins and tries no other charge, and r²SCAN takes HSE06's band edges."]}, "run_times": {"this_property": ["Our DFT code, r²SCAN DFPT permittivity and Born charges with their ground state (12 atoms, 72 k-points, further k-points of its own for the field's response): 9 s on 16 vCPUs (Intel Xeon).", "Our DFT code, RPA@r²SCAN dielectric matrix at one q-point with its ground state (12 atoms, 4 k-points, 1,272 empty bands, 150 eV screening cutoff): 15 s on 16 vCPUs (AMD EPYC).", "Our DFT code, DD-RSH-CAM single point (12 atoms, 40 k-points): 30 s on 16 vCPUs (Intel Xeon).", "Our DFT code, DD-RSH-CAM's screened stand-in single point with band energies (12 atoms, 40 k-points, bands at 5 k-points): 45 s on 16 vCPUs (AMD EPYC).", "Our DFT code, r²SCAN single point (12 atoms, 72 k-points): 8 s on 4 vCPUs (AMD EPYC).", "Our DFT code, HSE06 single point with band energies (12 atoms, 40 k-points, bands at 5 k-points): 29 s on 16 vCPUs (AMD EPYC).", "Our DFT code, r²SCAN single point with band energies (12 atoms, 126 k-points, bands at 4 k-points): 7 s on 4 vCPUs (AMD EPYC).", "Our DFT code, r²SCAN DFPT Γ-point phonons, permittivity and Born charges with their ground state (12 atoms, 72 k-points, further k-points of its own for the field's response): 28 s on 16 vCPUs (Intel Xeon).", "pydefect, finite-size charge corrections, 125 runs: 2 to 4 s each on 4 vCPUs, summing to 5.5 min.", "Its runs, timed or not, include those on the perfect crystal, and the semilocal search for the defect's structures."]}}